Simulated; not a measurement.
{"formula": "K2La2Ti3O10", "space_group": "I4/mmm", "property": "Bader charges", "method": {"name": "r²SCAN, with Bader's analysis of the density", "program": "our DFT code", "known_error": "In our tests on over 100 crystals, our DFT code's and VASP's mean charges of an element differed by 0.01 e in the median, and by about 0.3 e at most, in perchlorates, where our DFT code's match a calculation with all the electrons."}, "notes": ["Sites are numbered by element in the order of the structure's list, and are given only where an element's atoms differ by 0.05 e or more.", "A Bader charge is not an oxidation state: in a salt it's usually smaller, and in an alloy it also counts how the atoms share the space.", "Our own script averages the atoms' charges, and gives any maximum of the density on a bond between two like atoms of a non-metal or metalloid to those atoms.", "The remaining notes are on the crystal's structure and ground state.", "The gap in r²SCAN is typically 20 to 30% too narrow, by our tests."], "structure": {"cell": {"a": 3.881, "c": 29.713}, "sites": [["K", "4e", 0, 0, 0.2922], ["La", "4e", 0, 0, 0.4282], ["Ti", "2a", 0, 0, 0], ["Ti", "4e", 0, 0, 0.1408], ["O", "4c", 0, 0.5, 0], ["O", "4e", 0, 0, 0.0645], ["O", "4e", 0, 0, 0.1995], ["O", "8g", 0, 0.5, 0.1275]], "relaxed_in": "r²SCAN", "starting_structure": "a calculated one from the Materials Project"}, "values": {"mean_charges_e": {"K": 0.84, "La": 2.18, "Ti": 2.3, "O": -1.29}, "charges_of_unlike_sites_e": {"O1": -1.32, "O2": -1.34, "O3": -1.2, "O4": -1.31}, "mean_basin_volumes_Å3": {"K": 18.7, "La": 17.4, "Ti": 6.8, "O": 13.1}}, "ground_state": {"method": "r²SCAN", "program": "our DFT code", "energy_above_hull_meV_per_atom": 0, "magnetic_order": "none"}, "run_times": {"this_property": ["Our DFT code, r²SCAN single point with Bader charges (17 atoms, 200 k-points): 19 s on 4 vCPUs (AMD EPYC)."]}}